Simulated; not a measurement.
{"formula": "Ba3ZnTiWO9", "space_group": "P6_3mc", "property": "band gap under pressure", "method": {"name": "r²SCAN, from cells of slightly less and more volume with the shape and atoms relaxed, at 0 K", "program": "dft", "known_error": "In our tests of r²SCAN on nine mostly stiff crystals without moments, the gap's dE/d ln V was on average 1.0 eV from the measured one and its dE/dP 7 meV per GPa, though a soft crystal's error per GPa can be many times that."}, "notes": ["The slopes leave out spin–orbit coupling, which can change them.", "The remaining notes are on the crystal's structure and ground state.", "In a wide-gap oxide of Ti, V, Nb, Ta, Mo or W, the gap in r²SCAN is typically 0 to 15% below the measured edge of absorption, by our tests."], "caution": "Some of these results are doubtful; see the notes after them.", "values": {"gap_slope_with_pressure_meV_per_GPa": null, "gap_slope_with_log_volume_eV": null, "least_direct_gap_slope_with_log_volume_eV": null, "hydrostatic_bulk_modulus_GPa": 123}, "structure": {"cell": {"a": 5.81, "c": 14.192}, "sites": [["Ba", "2a", 0, 0, 0], ["Ba", "2b", "1/3", "2/3", 0.1476], ["Ba", "2b", "1/3", "2/3", 0.8382], ["Zn", "2a", 0, 0, 0.2413], ["Ti", "2b", "1/3", "2/3", 0.6022], ["W", "2b", "1/3", "2/3", 0.4017], ["O", "6c", 0.1717, 0.8283, 0.662], ["O", "6c", 0.1741, 0.8259, 0.3329], ["O", "6c", 0.4823, 0.5177, 0.4925]], "relaxed_in": "r²SCAN", "starting_structure": "a calculated one from the Materials Project"}, "ground_state": {"method": "r²SCAN", "program": "dft", "energy_above_hull_meV_per_atom": 9, "band_gap_eV": 3.37, "band_gap_with_spin_orbit_eV": 3.28, "magnetic_order": "none"}, "notes_on_the_results": {"notes": ["With 2% less and more volume (steps of 0.02 in ln V), and the shape and atoms relaxed, the pressure changes by +2.58 and −2.33 GPa, which is a bulk modulus of 123 GPa. Each 1% of volume changes a by 0.34% and c by 0.32%.", "The r²SCAN gap changes by −29 meV when squeezed and by +2 meV when stretched. Those make no single slope. The squeezed side alone gives a dE/d ln V of 1.46 eV and the stretched side 0.12, and neither counts as a result.", "The least direct gap changes by −29 meV when squeezed and by +2 meV when stretched. Those make no single slope. The squeezed side alone gives a dE/d ln V of 1.46 eV and the stretched side 0.12, and neither counts as a result."]}, "run_times": {"this_property": ["r²SCAN relaxation in a fixed cell, 5 runs (30 atoms, 147 k-points): from 15 s (3 steps) to 46 s (7 steps) on 16 vCPUs (AMD EPYC), summing to 2.6 min.", "r²SCAN single point with band energies, 3 runs (30 atoms, 32 k-points, bands at 20 k-points): 11 to 14 s each on 16 vCPUs (AMD EPYC), summing to 37 s.", "Together these used 52 vCPU-minutes."]}}